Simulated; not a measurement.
{"material": "amorphous SiO₂/largely crystalline HfO₂ with an oxide layer of 50% Gd and 50% Sm, at 3.6×10¹⁴ cations/cm²", "family": "thinner and thicker dipole layers between amorphous silica and largely crystalline hafnia", "design": {"dopant": "Sm", "codopant": "Gd", "share": 50, "cations": 4}, "added_cations_1e14_per_cm2": {"Gd": 1.81, "Sm": 1.81}, "method": "Learned potentials made this structure. NEP89 quenched the two films, and PET-MAD relaxed them, and then, with every mass set to 25 u, melted the middle of the stack at 5000 K, held it at 3200 K for 4.5 ps, cooled it to 1400 K in 9 ps and then to 100 K, and relaxed it. r²SCAN in VASP at 420 eV (PAW, Γ point, dipole correction) then relaxed it for up to 12 steps, towards 0.12 eV/Å. Atoms tagged 0 stayed where the potentials put them, and those tagged 2 moved as one body. A threshold shift is the vacuum step of a blank, which is the same stack with a layer of HfO₂, less this stack's. The learned potential is poor for open 4f shells, so it melted Y in place of Gd, and only the DFT relaxation tells the two apart. There Gd is trivalent, with its 4f electrons held in the core, so their levels are left out of the gap. The learned potential is poor for open 4f shells, so it melted Y in place of Sm, and only the DFT relaxation tells the two apart. There Sm is trivalent, with its 4f electrons held in the core, so their levels are left out of the gap. Our DFT code has no PAW file of Eu, Gd or Yb with 4f in the core, so VASP calculated these cells. The undoped ones are our DFT code's. The blank's layer has as many cations as this one. What HSE06 adds to the blank is taken from a blank with eight. No cell was tested for whether bonds still join the silica to the hafnia.", "check_against_measurements": "At this dose the method failed its check. With La, Al and Y, mean shifts from the blank were 0.165 V off, where predicting no shift gives 0.166, though the three came out in the measured order. From the stack with no layer, which wasn't the check's zero, they were 0.05 V off. The measured values were interpolated or scaled from other doses, and the other elements and quantities are unchecked at this one. Measured with Gd alone, in other stacks: about −0.35 V from a cap of unknown dose, though +0.11 V without the gate's silicon overlayer (Caraveo-Frescas et al., Applied Physics Letters, 2012). No measured shift was compared for Sm.", "limits": "There is no silicon channel, gate metal or fixed charge, and the layer was put at the interface by hand. The potentials have no explicit long-range electrostatics. PET-MAD's energies favour large dipoles more than r²SCAN's do, so it probably exaggerates differences between layers. The slab's free faces can set its gap. The melt's height is fixed by an assumed volume for each oxide, which the added thickness mostly repeats.", "note": "This is one small glass. Its step scatters from glass to glass by 0.6 to 1.2 V, depending on the layer, so only the mean of many is a prediction. A state's shares are of its weight inside VASP's PAW spheres, and another division would give other shares.", "caution": "Some of these results are doubtful; see the notes after them.", "zero_of_the_shifts": "The blank only adds HfO₂ to HfO₂, which should shift nothing, yet its vacuum step lies 0.21 ± 0.05 V from that of the stack with no layer, for an unknown cause. So the zero of these shifts is unsure by about that much, and those from the blank were mostly more negative than the measured ones.", "threshold_shift_of_all_cells_V": {"mean": -0.301, "standard_error": 0.076, "cells": 128, "mean_from_the_stack_with_no_layer": -0.088}, "r2SCAN": {"vacuum_step_hafnia_less_silica_eV": -2.288, "slab_gap_eV": 3.925, "highest_filled_state_shares": {"Si": 0.0, "O": 0.98, "Hf": 0.0, "Gd": 0.01, "Sm": 0.01}, "lowest_empty_state_shares": {"Si": 0.0, "O": 0.14, "Hf": 0.86, "Gd": 0.0, "Sm": 0.0}, "threshold_shift_V": 1.6, "largest_force_left_eV_per_angstrom": 0.348, "dopants": {"Gd": {"effective_coordination_number": 4.44, "oxygen_bond_angstrom": 2.256, "share_of_its_oxygens_on_Si": 0.5, "share_of_its_oxygens_on_Hf": 0.5}, "Sm": {"effective_coordination_number": 5.9, "oxygen_bond_angstrom": 2.329, "share_of_its_oxygens_on_Si": 0.33, "share_of_its_oxygens_on_Hf": 0.75}}, "Si_O_Si_bridges": 43, "oxygens_on_one_Si": 10, "O_O_bonds": 0}, "structure_from_the_learned_potentials": {"cell_angstrom": [10.5, 10.5, 28.0], "elements": "Si O O O O O O O O O Si O Si O O Si Si Si O O O O Si O O O O O Si O O Si O O O Si Si O O O O O O O O Si O Si O O Si Si Si O Si Si Si Si O O Si O O Si O O O Si O O Si O O O Hf Hf Hf O O Hf Hf O O O O Hf O O O Hf O O Hf O O O Hf O O Hf Hf Hf O Hf O O O O Hf O Hf O O O Hf Hf O O O O Hf O Hf O Hf O O O O Hf O O O O O O O Hf O O O O Hf Hf O O Gd O O Sm O O Sm Gd", "tags": "1011111110001011000010010010010011111100010010001011111110001100110001112112111111112222111212121212212112212222211121222121221212221121112112221111111111", "positions_angstrom": [[6.635, 4.24, 11.423], [1.604, 3.578, 8.643], [9.035, 1.362, 9.951], [1.062, 2.169, 10.733], [7.574, 5.504, 11.92], [8.0, 9.573, 9.693], [7.598, 0.38, 11.943], [5.972, 4.614, 10.005], [5.515, 9.685, 10.687], [5.848, 6.997, 9.005], [1.526, 3.075, 7.11], [8.261, 9.441, 5.378], [8.405, 1.763, 11.432], [1.726, 1.472, 7.044], [9.793, 6.937, 11.822], [0.534, 6.44, 10.897], [8.939, 3.014, 6.024], [4.393, 4.19, 7.052], [9.164, 0.213, 7.501], [5.529, 4.785, 5.993], [3.358, 0.719, 10.364], [5.599, 0.946, 6.207], [9.341, 0.075, 5.884], [1.815, 6.397, 11.867], [7.541, 5.536, 7.563], [2.897, 3.779, 6.446], [3.224, 4.886, 13.403], [0.413, 10.182, 5.622], [8.28, 0.438, 8.822], [8.627, 3.754, 16.782], [4.138, 5.215, 8.284], [7.196, 8.347, 6.011], [0.299, 4.876, 10.438], [7.418, 8.182, 11.815], [1.032, 10.056, 10.456], [1.782, 8.48, 15.27], [1.571, 8.907, 9.426], [5.697, 3.913, 12.65], [1.435, 9.415, 7.862], [3.192, 10.084, 5.974], [8.231, 4.339, 5.321], [1.868, 7.19, 14.396], [5.116, 2.912, 7.747], [6.744, 0.899, 8.537], [8.375, 6.742, 9.744], [7.1, 5.345, 6.003], [7.702, 2.66, 7.048], [7.386, 6.855, 8.506], [3.145, 8.678, 9.81], [7.171, 6.848, 5.323], [1.376, 3.656, 10.212], [4.95, 5.767, 9.575], [1.884, 0.809, 11.116], [9.225, 2.414, 12.674], [4.19, 9.936, 9.784], [8.25, 6.853, 11.355], [7.099, 9.59, 11.042], [1.708, 10.411, 6.606], [7.702, 8.119, 7.54], [9.097, 1.572, 5.233], [3.076, 5.382, 11.855], [4.064, 8.056, 17.329], [4.488, 10.1, 8.203], [6.295, 1.896, 7.345], [0.796, 7.493, 9.67], [2.04, 0.788, 12.712], [5.653, 8.899, 6.028], [4.717, 10.113, 6.594], [10.487, 3.394, 6.535], [2.748, 4.077, 10.957], [4.319, 9.441, 16.467], [4.208, 6.167, 10.971], [4.713, 5.935, 22.767], [1.16, 6.01, 19.113], [5.174, 6.103, 17.169], [6.152, 9.438, 21.24], [7.985, 6.898, 15.545], [1.523, 9.422, 19.06], [3.094, 9.483, 15.359], [10.261, 2.556, 17.291], [4.922, 2.139, 17.247], [6.45, 9.454, 19.151], [6.298, 2.364, 19.127], [5.588, 9.735, 15.543], [2.271, 5.937, 22.716], [0.901, 2.437, 21.235], [9.964, 9.437, 22.767], [5.037, 0.688, 20.949], [3.921, 0.169, 17.529], [8.882, 3.369, 14.454], [1.095, 0.9, 17.038], [10.286, 7.687, 20.952], [7.342, 0.249, 15.409], [5.038, 7.686, 20.954], [8.954, 9.452, 18.737], [10.287, 4.188, 20.951], [2.266, 0.81, 18.639], [2.271, 2.437, 22.708], [6.681, 5.856, 18.933], [8.818, 4.185, 22.344], [6.155, 2.437, 21.245], [7.463, 3.897, 18.482], [9.964, 5.936, 22.767], [7.65, 7.841, 18.663], [8.878, 2.369, 18.857], [5.037, 4.186, 20.953], [2.313, 0.684, 20.753], [9.054, 5.391, 14.622], [0.902, 5.938, 21.241], [2.271, 9.44, 22.714], [3.565, 4.184, 22.341], [7.522, 2.439, 22.723], [7.565, 4.182, 20.76], [7.306, 2.133, 14.716], [2.342, 4.319, 18.632], [2.368, 7.55, 18.603], [7.565, 0.692, 20.76], [1.042, 2.48, 19.104], [7.564, 7.686, 20.759], [4.712, 9.436, 22.764], [3.565, 0.685, 22.338], [0.129, 2.665, 15.126], [6.152, 5.935, 21.243], [5.792, 3.996, 17.189], [3.566, 7.685, 22.342], [7.522, 9.44, 22.714], [6.562, 7.602, 17.018], [2.315, 4.188, 20.754], [6.513, 0.917, 17.119], [8.816, 7.686, 22.343], [9.966, 2.435, 22.764], [10.286, 0.686, 20.949], [3.612, 5.273, 16.114], [1.133, 4.123, 17.069], [4.713, 2.434, 22.767], [3.69, 5.886, 18.685], [0.679, 9.612, 14.939], [7.776, 0.619, 18.684], [7.522, 5.938, 22.716], [3.487, 2.572, 18.549], [8.929, 0.729, 16.717], [2.314, 7.686, 20.758], [0.902, 9.437, 21.239], [8.818, 0.686, 22.343], [1.414, 7.925, 16.814], [3.93, 2.287, 15.525], [1.743, 5.236, 15.08], [9.038, 7.173, 17.244], [6.243, 5.835, 15.336], [4.996, 4.124, 14.572], [8.324, 8.91, 15.232], [7.408, 2.921, 10.976], [10.043, 9.287, 16.849], [1.877, 1.049, 14.765]]}, "structure_after_r2SCAN": {"cell_angstrom": [10.5, 10.5, 28.0], "elements": "Si O O O O O O O O O Si O Si O O Si Si Si O O O O Si O O O O O Si O O Si O O O Si Si O O O O O O O O Si O Si O O Si Si Si O Si Si Si Si O O Si O O Si O O O Si O O Si O O O Hf Hf Hf O O Hf Hf O O O O Hf O O O Hf O O Hf O O O Hf O O Hf Hf Hf O Hf O O O O Hf O Hf O O O Hf Hf O O O O Hf O Hf O Hf O O O O Hf O O O O O O O Hf O O O O Hf Hf O O Gd O O Sm O O Sm Gd", "tags": "1011111110001011000010010010010011111100010010001011111110001100110001112112111111112222111212121212212112212222211121222121221212221121112112221111111111", "positions_angstrom": [[6.68, 4.236, 11.343], [1.604, 3.578, 8.643], [9.05, 1.334, 9.956], [1.046, 2.089, 10.69], [7.604, 5.484, 11.92], [7.998, 9.563, 9.684], [7.612, 0.34, 11.952], [6.104, 4.62, 9.892], [5.519, 9.638, 10.697], [5.848, 6.997, 9.005], [1.526, 3.075, 7.11], [8.261, 9.441, 5.378], [8.445, 1.712, 11.444], [1.726, 1.472, 7.044], [9.838, 6.91, 11.797], [0.563, 6.373, 10.865], [8.939, 3.014, 6.024], [4.393, 4.19, 7.052], [9.164, 0.213, 7.501], [5.529, 4.785, 5.993], [3.351, 0.651, 10.355], [5.599, 0.946, 6.207], [9.341, 0.075, 5.884], [1.866, 6.301, 11.8], [7.541, 5.536, 7.563], [2.897, 3.779, 6.446], [3.194, 4.705, 13.369], [0.413, 10.182, 5.622], [8.28, 0.438, 8.822], [8.72, 3.597, 16.734], [4.138, 5.215, 8.284], [7.196, 8.347, 6.011], [0.278, 4.799, 10.463], [7.449, 8.153, 11.809], [1.027, 9.965, 10.443], [1.972, 8.332, 15.154], [1.585, 8.839, 9.395], [5.604, 3.929, 12.452], [1.435, 9.415, 7.862], [3.192, 10.084, 5.974], [8.231, 4.339, 5.321], [2.139, 7.097, 14.226], [5.116, 2.912, 7.747], [6.744, 0.899, 8.537], [8.388, 6.728, 9.734], [7.1, 5.345, 6.003], [7.702, 2.66, 7.048], [7.386, 6.855, 8.506], [3.163, 8.615, 9.782], [7.171, 6.848, 5.323], [1.361, 3.587, 10.204], [4.992, 5.731, 9.554], [1.869, 0.734, 11.069], [9.291, 2.321, 12.696], [4.2, 9.882, 9.774], [8.29, 6.832, 11.342], [7.107, 9.558, 11.034], [1.708, 10.411, 6.606], [7.702, 8.119, 7.54], [9.097, 1.572, 5.233], [3.11, 5.259, 11.829], [4.193, 7.881, 17.29], [4.488, 10.1, 8.203], [6.295, 1.896, 7.345], [0.824, 7.413, 9.626], [2.035, 0.713, 12.66], [5.653, 8.899, 6.028], [4.717, 10.113, 6.594], [10.487, 3.394, 6.535], [2.753, 3.974, 10.921], [4.467, 9.279, 16.445], [4.265, 6.047, 10.977], [4.823, 5.734, 22.67], [1.283, 5.81, 19.03], [5.276, 5.894, 17.083], [6.262, 9.237, 21.143], [8.097, 6.729, 15.499], [1.621, 9.207, 18.932], [3.239, 9.36, 15.354], [10.363, 2.38, 17.24], [5.03, 1.943, 17.216], [6.522, 9.264, 19.067], [6.404, 2.165, 19.058], [5.728, 9.573, 15.499], [2.382, 5.736, 22.619], [1.012, 2.236, 21.138], [10.074, 9.235, 22.67], [5.147, 0.486, 20.852], [4.057, -0.015, 17.531], [8.975, 3.251, 14.465], [1.177, 0.721, 17.0], [10.396, 7.486, 20.855], [7.454, 0.104, 15.332], [5.148, 7.484, 20.856], [9.004, 9.281, 18.697], [10.398, 3.986, 20.854], [2.372, 0.622, 18.563], [2.382, 2.236, 22.611], [6.779, 5.673, 18.871], [8.928, 3.984, 22.247], [6.265, 2.235, 21.148], [7.552, 3.715, 18.409], [10.074, 5.735, 22.67], [7.724, 7.664, 18.584], [8.966, 2.188, 18.783], [5.148, 3.984, 20.856], [2.423, 0.483, 20.656], [9.281, 5.273, 14.611], [1.013, 5.736, 21.144], [2.382, 9.239, 22.616], [3.676, 3.983, 22.244], [7.633, 2.238, 22.626], [7.676, 3.981, 20.663], [7.365, 2.018, 14.691], [2.46, 4.121, 18.554], [2.495, 7.336, 18.502], [7.675, 0.491, 20.663], [1.143, 2.279, 19.04], [7.674, 7.485, 20.662], [4.823, 9.234, 22.667], [3.676, 0.484, 22.242], [0.177, 2.484, 15.115], [6.262, 5.734, 21.146], [5.878, 3.801, 17.156], [3.677, 7.484, 22.245], [7.632, 9.239, 22.616], [6.658, 7.41, 16.937], [2.426, 3.987, 20.657], [6.618, 0.74, 17.053], [8.927, 7.485, 22.246], [10.076, 2.234, 22.667], [10.396, 0.485, 20.852], [3.716, 5.139, 16.053], [1.24, 3.918, 17.024], [4.823, 2.233, 22.67], [3.801, 5.683, 18.605], [0.844, 9.443, 14.847], [7.868, 0.441, 18.601], [7.633, 5.736, 22.618], [3.578, 2.374, 18.488], [9.011, 0.573, 16.646], [2.425, 7.485, 20.661], [1.012, 9.236, 21.142], [8.928, 0.485, 22.246], [1.59, 7.627, 16.66], [4.021, 2.042, 15.52], [1.772, 5.178, 15.028], [9.131, 6.975, 17.209], [6.415, 5.595, 15.299], [5.082, 3.885, 14.487], [8.419, 8.74, 15.194], [7.479, 2.903, 11.02], [10.212, 9.101, 16.82], [1.988, 0.947, 14.718]]}, "notes_on_the_results": {"known_limit": "Where our DFT code holds a lanthanide's 4f shell in the core, it uses pslibrary's PAW files with an added f projector. That projector was set by agreement with VASP, so a repeat in VASP isn't wholly independent. "}, "run_times": ["melt and quench of 2 cells with the learned potential PET-MAD, 64 runs (154 atoms): 2,703 to 4,880 s each on 4 vCPUs (AMD EPYC).", "r²SCAN relaxation in VASP, 128 runs (154 atoms): 825 to 3,685 s each on 16 vCPUs (AMD EPYC, Intel Xeon).", "HSE06 single point in VASP, 4 runs (154 atoms): 1,452 to 1,565 s each on 16 vCPUs (AMD EPYC)."]}